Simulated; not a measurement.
{"series": "The ions of ZrCl2X2, in the gas", "what_changes": "the ligand X", "about": "These values are gathered from the members' own records, and the series may have further members that aren't given here. A pair of members is compared in the methods that have both. The methods disagree on it if two put it in opposite orders, each by more than any stated margin, and it's otherwise too close to tell if one is within that margin. Signs are counted likewise. A percentage is null where the mean size is within the margin. Agreement between methods doesn't show that they're right.", "quantities": [{"quantity": "the vertical ionisation energy, in eV", "methods_and_checks": ["Single points in PySCF, in a triple-zeta basis with diffuse functions (quadruple zeta for CCSD(T)), on ωB97X-D3(BJ) structures, with a shared spin–orbit shift and, unless the value is vertical, zero-point energy. A member may never have been made. The check that follows covers only the members that are marked as within it. On 24 measured vertical ionisation energies of transition metals' compounds (d⁰ and d¹⁰ halides and oxides, metallocenes and two carbonyls), ωB97M-V is off by a mean of 0.22 eV (2.3%), which passes the limit of 5% that was set beforehand, as do its trends."], "members": [{"member": "ZrCp2Cl2 (X = Cp)", "ωB97M-V": 8.77, "PBE0-D3(BJ)": 8.43, "r²SCAN-D4": 8.24, "B2GP-PLYP-D3(BJ)": 8.58}, {"member": "ZrH2Cl2 (X = H)", "ωB97M-V": 11.26, "PBE0-D3(BJ)": 10.92, "r²SCAN-D4": 10.72, "B2GP-PLYP-D3(BJ)": 11.1, "CCSD(T)": 11.19}, {"member": "ZrF2Cl2 (X = F)", "note": "It's within the check.", "ωB97M-V": 12.24, "PBE0-D3(BJ)": 11.88, "r²SCAN-D4": 11.69, "B2GP-PLYP-D3(BJ)": 12.13, "CCSD(T)": 12.3}, {"member": "ZrCl2Br2 (X = Br)", "note": "It's within the check.", "ωB97M-V": 11.02, "PBE0-D3(BJ)": 10.69, "r²SCAN-D4": 10.51, "B2GP-PLYP-D3(BJ)": 10.91, "CCSD(T)": 11.05}, {"member": "ZrCl2(NH2)2 (X = NH2, amido)", "ωB97M-V": 9.93, "PBE0-D3(BJ)": 9.68, "r²SCAN-D4": 9.45, "B2GP-PLYP-D3(BJ)": 9.86, "CCSD(T)": 9.95}, {"member": "ZrCl2(NMe2)2 (X = NMe2, dimethylamido)", "ωB97M-V": 8.56, "PBE0-D3(BJ)": 8.38, "r²SCAN-D4": 8.15, "B2GP-PLYP-D3(BJ)": 8.56}, {"member": "ZrCl2(OH)2 (X = OH, hydroxo)", "ωB97M-V": 11.33, "PBE0-D3(BJ)": 10.92, "r²SCAN-D4": 10.64, "B2GP-PLYP-D3(BJ)": 11.2, "CCSD(T)": 11.38}, {"member": "ZrCl2(OMe)2 (X = OMe, methoxo)", "ωB97M-V": 10.78, "PBE0-D3(BJ)": 10.23, "r²SCAN-D4": 9.83, "B2GP-PLYP-D3(BJ)": 10.72, "CCSD(T)": 10.88}], "agreement": {"margin": 0.05, "all methods": {"on_each_member's_sign": {"agree": 8, "disagree": 0}, "on_each_pair's_order": {"agree": 26, "disagree": 1, "too_close_to_tell": 1}}, "PBE0-D3(BJ) against ωB97M-V": {"on_each_member's_sign": {"agree": 8, "disagree": 0}, "on_each_pair's_order": {"agree": 26, "disagree": 0, "too_close_to_tell": 2}, "mean_difference": -0.345, "mean_absolute_difference_as_percent_of_the_mean_size": 3.3, "mean_absolute_difference_in_changes_between_members_as_percent_of_their_mean_size": 8.1}, "r²SCAN-D4 against ωB97M-V": {"on_each_member's_sign": {"agree": 8, "disagree": 0}, "on_each_pair's_order": {"agree": 27, "disagree": 1}, "mean_difference": -0.582, "mean_absolute_difference_as_percent_of_the_mean_size": 5.6, "mean_absolute_difference_in_changes_between_members_as_percent_of_their_mean_size": 11.6}, "B2GP-PLYP-D3(BJ) against ωB97M-V": {"on_each_member's_sign": {"agree": 8, "disagree": 0}, "on_each_pair's_order": {"agree": 27, "disagree": 0, "too_close_to_tell": 1}, "mean_difference": -0.104, "mean_absolute_difference_as_percent_of_the_mean_size": 1.0, "mean_absolute_difference_in_changes_between_members_as_percent_of_their_mean_size": 4.7}, "CCSD(T) against ωB97M-V": {"on_each_member's_sign": {"agree": 6, "disagree": 0}, "on_each_pair's_order": {"agree": 15, "disagree": 0}, "mean_difference": 0.0317, "mean_absolute_difference_as_percent_of_the_mean_size": 0.5, "mean_absolute_difference_in_changes_between_members_as_percent_of_their_mean_size": 7.4}}}, {"quantity": "the adiabatic ionisation energy, in eV", "methods_and_checks": ["Single points in PySCF, in a triple-zeta basis with diffuse functions (quadruple zeta for CCSD(T)), on ωB97X-D3(BJ) structures, with a shared spin–orbit shift and, unless the value is vertical, zero-point energy. A member may never have been made. Each ion has the lowest form that any start reached. Other isomers weren't searched for, and may lie lower. The check that follows covers only the members that are marked as within it. On 23 measured adiabatic ionisation energies of transition metals' compounds (small oxides, carbonyls, Cp compounds and three monofluorides), ωB97M-V is off by a mean of 0.22 eV (2.9%), which passes the limit of 5% that was set beforehand, as do its trends."], "members": [{"member": "ZrCp2Cl2 (X = Cp)", "ωB97M-V": 8.46, "PBE0-D3(BJ)": 8.19, "r²SCAN-D4": 8.03, "B2GP-PLYP-D3(BJ)": 8.35}, {"member": "ZrH2Cl2 (X = H)", "note": "ZrH2Cl2⁺ has 1 new H–H contact at a bonding distance (0.78 Å). So this value isn't comparable with an intact ion's.", "ωB97M-V": 8.42, "PBE0-D3(BJ)": 8.31, "r²SCAN-D4": 8.3, "B2GP-PLYP-D3(BJ)": 8.38, "CCSD(T)": 8.48}, {"member": "ZrF2Cl2 (X = F)", "ωB97M-V": 11.39, "PBE0-D3(BJ)": 11.23, "r²SCAN-D4": 11.2, "B2GP-PLYP-D3(BJ)": 11.42, "CCSD(T)": 11.52}, {"member": "ZrCl2Br2 (X = Br)", "ωB97M-V": 10.45, "PBE0-D3(BJ)": 10.31, "r²SCAN-D4": 10.31, "B2GP-PLYP-D3(BJ)": 10.46, "CCSD(T)": 10.56}, {"member": "ZrCl2(NH2)2 (X = NH2, amido)", "ωB97M-V": 9.18, "PBE0-D3(BJ)": 8.91, "r²SCAN-D4": 8.78, "B2GP-PLYP-D3(BJ)": 9.12, "CCSD(T)": 9.19}, {"member": "ZrCl2(NMe2)2 (X = NMe2, dimethylamido)", "ωB97M-V": 7.86, "PBE0-D3(BJ)": 7.63, "r²SCAN-D4": 7.51, "B2GP-PLYP-D3(BJ)": 7.82}, {"member": "ZrCl2(OH)2 (X = OH, hydroxo)", "ωB97M-V": 10.52, "PBE0-D3(BJ)": 10.35, "r²SCAN-D4": 10.32, "B2GP-PLYP-D3(BJ)": 10.53, "CCSD(T)": 10.65}, {"member": "ZrCl2(OMe)2 (X = OMe, methoxo)", "ωB97M-V": 9.99, "PBE0-D3(BJ)": 9.81, "r²SCAN-D4": 9.68, "B2GP-PLYP-D3(BJ)": 10.08, "CCSD(T)": 10.16}], "agreement": {"margin": 0.05, "all methods": {"on_each_member's_sign": {"agree": 8, "disagree": 0}, "on_each_pair's_order": {"agree": 26, "disagree": 0, "too_close_to_tell": 2}}, "PBE0-D3(BJ) against ωB97M-V": {"on_each_member's_sign": {"agree": 8, "disagree": 0}, "on_each_pair's_order": {"agree": 26, "disagree": 0, "too_close_to_tell": 2}, "mean_difference": -0.191, "mean_absolute_difference_as_percent_of_the_mean_size": 2.0, "mean_absolute_difference_in_changes_between_members_as_percent_of_their_mean_size": 4.7}, "r²SCAN-D4 against ωB97M-V": {"on_each_member's_sign": {"agree": 8, "disagree": 0}, "on_each_pair's_order": {"agree": 26, "disagree": 0, "too_close_to_tell": 2}, "mean_difference": -0.268, "mean_absolute_difference_as_percent_of_the_mean_size": 2.8, "mean_absolute_difference_in_changes_between_members_as_percent_of_their_mean_size": 9.7}, "B2GP-PLYP-D3(BJ) against ωB97M-V": {"on_each_member's_sign": {"agree": 8, "disagree": 0}, "on_each_pair's_order": {"agree": 27, "disagree": 0, "too_close_to_tell": 1}, "mean_difference": -0.0138, "mean_absolute_difference_as_percent_of_the_mean_size": 0.5, "mean_absolute_difference_in_changes_between_members_as_percent_of_their_mean_size": 4.9}, "CCSD(T) against ωB97M-V": {"on_each_member's_sign": {"agree": 6, "disagree": 0}, "on_each_pair's_order": {"agree": 15, "disagree": 0}, "mean_difference": 0.102, "mean_absolute_difference_as_percent_of_the_mean_size": 1.0, "mean_absolute_difference_in_changes_between_members_as_percent_of_their_mean_size": 5.3}}}, {"quantity": "the adiabatic electron affinity, in eV", "methods_and_checks": ["Single points in PySCF, in a triple-zeta basis with diffuse functions (quadruple zeta for CCSD(T)), on ωB97X-D3(BJ) structures, with a shared spin–orbit shift and, unless the value is vertical, zero-point energy. A member may never have been made. Each ion has the lowest form that any start reached. Other isomers weren't searched for, and may lie lower. The check that follows covers only the members that are marked as within it. On 36 measured adiabatic electron affinities of transition metals' compounds (mostly oxides and carbonyls, with only two halides), ωB97M-V is off by a mean of 0.20 eV (9.8%), which passes the limit of 12% that was set beforehand, as do its trends."], "members": [{"member": "ZrCp2Cl2 (X = Cp)", "ωB97M-V": 0.97, "PBE0-D3(BJ)": 0.92, "r²SCAN-D4": 0.95, "B2GP-PLYP-D3(BJ)": 0.81}, {"member": "ZrH2Cl2 (X = H)", "ωB97M-V": 1.45, "PBE0-D3(BJ)": 1.39, "r²SCAN-D4": 1.37, "B2GP-PLYP-D3(BJ)": 1.32, "CCSD(T)": 1.38}, {"member": "ZrF2Cl2 (X = F)", "ωB97M-V": 1.2, "PBE0-D3(BJ)": 1.14, "r²SCAN-D4": 1.12, "B2GP-PLYP-D3(BJ)": 1.12, "CCSD(T)": 1.14}, {"member": "ZrCl2Br2 (X = Br)", "ωB97M-V": 1.82, "PBE0-D3(BJ)": 1.69, "r²SCAN-D4": 1.6, "B2GP-PLYP-D3(BJ)": 1.61, "CCSD(T)": 1.68}, {"member": "ZrCl2(NH2)2 (X = NH2, amido)", "ωB97M-V": 0.52, "PBE0-D3(BJ)": 0.46, "r²SCAN-D4": 0.44, "B2GP-PLYP-D3(BJ)": 0.41, "CCSD(T)": 0.48}, {"member": "ZrCl2(NMe2)2 (X = NMe2, dimethylamido)", "ωB97M-V": 0.55, "PBE0-D3(BJ)": 0.54, "r²SCAN-D4": 0.54, "B2GP-PLYP-D3(BJ)": 0.39}, {"member": "ZrCl2(OH)2 (X = OH, hydroxo)", "ωB97M-V": 0.52, "PBE0-D3(BJ)": 0.49, "r²SCAN-D4": 0.51, "B2GP-PLYP-D3(BJ)": 0.43, "CCSD(T)": 0.47}, {"member": "ZrCl2(OMe)2 (X = OMe, methoxo)", "ωB97M-V": 0.48, "PBE0-D3(BJ)": 0.44, "r²SCAN-D4": 0.49, "B2GP-PLYP-D3(BJ)": 0.35, "CCSD(T)": 0.41}], "agreement": {"margin": 0.05, "all methods": {"on_each_member's_sign": {"agree": 8, "disagree": 0}, "on_each_pair's_order": {"agree": 22, "disagree": 0, "too_close_to_tell": 6}}, "PBE0-D3(BJ) against ωB97M-V": {"on_each_member's_sign": {"agree": 8, "disagree": 0}, "on_each_pair's_order": {"agree": 23, "disagree": 0, "too_close_to_tell": 5}, "mean_difference": -0.055, "mean_absolute_difference_as_percent_of_the_mean_size": 5.9, "mean_absolute_difference_in_changes_between_members_as_percent_of_their_mean_size": 6.4}, "r²SCAN-D4 against ωB97M-V": {"on_each_member's_sign": {"agree": 8, "disagree": 0}, "on_each_pair's_order": {"agree": 22, "disagree": 0, "too_close_to_tell": 6}, "mean_difference": -0.0612, "mean_absolute_difference_as_percent_of_the_mean_size": 6.8, "mean_absolute_difference_in_changes_between_members_as_percent_of_their_mean_size": 13.5}, "B2GP-PLYP-D3(BJ) against ωB97M-V": {"on_each_member's_sign": {"agree": 8, "disagree": 0}, "on_each_pair's_order": {"agree": 22, "disagree": 0, "too_close_to_tell": 6}, "mean_difference": -0.134, "mean_absolute_difference_as_percent_of_the_mean_size": 14.2, "mean_absolute_difference_in_changes_between_members_as_percent_of_their_mean_size": 8.6}, "CCSD(T) against ωB97M-V": {"on_each_member's_sign": {"agree": 6, "disagree": 0}, "on_each_pair's_order": {"agree": 12, "disagree": 0, "too_close_to_tell": 3}, "mean_difference": -0.0717, "mean_absolute_difference_as_percent_of_the_mean_size": 7.2, "mean_absolute_difference_in_changes_between_members_as_percent_of_their_mean_size": 5.6}}}, {"quantity": "the peak of the total cross section for ionisation by electrons, in Å²", "methods_and_checks": ["The binary-encounter-Bethe (BEB) model, on PySCF's Hartree–Fock orbitals with its threshold moved to DFT's ionisation energy, or on G₀W₀'s levels from ωB97X-D3(BJ). Both have core potentials beyond Ne. On 1 measured peak cross section of a transition metal's compound, BEB on Hartree–Fock's levels is off by 0.30 Å² (2.0%), but that is too few to judge."], "members": [{"member": "ZrCp2Cl2 (X = Cp)", "BEB on Hartree–Fock's levels": 30.7, "BEB on G₀W₀'s levels": 35.5}, {"member": "ZrH2Cl2 (X = H)", "BEB on Hartree–Fock's levels": 10.9, "BEB on G₀W₀'s levels": 12.1}, {"member": "ZrF2Cl2 (X = F)", "BEB on Hartree–Fock's levels": 10.7, "BEB on G₀W₀'s levels": 12.4}, {"member": "ZrCl2Br2 (X = Br)", "BEB on Hartree–Fock's levels": 16.7, "BEB on G₀W₀'s levels": 19.1}, {"member": "ZrCl2(NH2)2 (X = NH2, amido)", "BEB on Hartree–Fock's levels": 15.0, "BEB on G₀W₀'s levels": 17.2}, {"member": "ZrCl2(NMe2)2 (X = NMe2, dimethylamido)", "BEB on Hartree–Fock's levels": 24.9, "BEB on G₀W₀'s levels": 28.5}, {"member": "ZrCl2(OH)2 (X = OH, hydroxo)", "BEB on Hartree–Fock's levels": 13.1, "BEB on G₀W₀'s levels": 15.1}, {"member": "ZrCl2(OMe)2 (X = OMe, methoxo)", "BEB on Hartree–Fock's levels": 17.9, "BEB on G₀W₀'s levels": 20.6}], "agreement": {"BEB on G₀W₀'s levels against BEB on Hartree–Fock's levels": {"on_each_member's_sign": {"agree": 8, "disagree": 0}, "on_each_pair's_order": {"agree": 27, "disagree": 1}, "mean_difference": 2.58, "mean_absolute_difference_as_percent_of_the_mean_size": 14.7, "mean_absolute_difference_in_changes_between_members_as_percent_of_their_mean_size": 16.4}}}, {"quantity": "the mean static electronic polarisability, in Å³", "methods_and_checks": ["ωB97M-V without its VV10 term, in PySCF, with all electrons in x2c-TZVPPall and diffuse functions. The polarisability is the electronic part alone, from the dipole in small static fields. The check that follows covers only the members that are marked as within it. On 16 measured polarisabilities (of hydrides, halides, three metallocenes and OsO4), ωB97M-V is off by a mean of 0.31 Å³ (3.6%), which passes the limit of 6% that was set beforehand, as do its trends."], "members": [{"member": "ZrCp2Cl2 (X = Cp)", "ωB97M-V": 24.8}, {"member": "ZrH2Cl2 (X = H)", "ωB97M-V": 10.9}, {"member": "ZrF2Cl2 (X = F)", "ωB97M-V": 9.7}, {"member": "ZrCl2Br2 (X = Br)", "ωB97M-V": 16.6}, {"member": "ZrCl2(NH2)2 (X = NH2, amido)", "ωB97M-V": 13.2}, {"member": "ZrCl2(NMe2)2 (X = NMe2, dimethylamido)", "ωB97M-V": 21.0}, {"member": "ZrCl2(OH)2 (X = OH, hydroxo)", "ωB97M-V": 11.3}, {"member": "ZrCl2(OMe)2 (X = OMe, methoxo)", "ωB97M-V": 15.7}]}]}